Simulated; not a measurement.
{"formula": "ZnGa2Te2Se2", "space_group": "C2", "property": "band gap", "method": {"name": "HSE06, without phonons or spin–orbit coupling, but for the values that name the coupling", "program": "dft", "known_error": "In our tests on 150 semiconductors to which it gave 1 to 4 eV, HSE06 missed the measured gap by 0.3 eV on average, and was up to about 1 eV too narrow in ionic ones."}, "notes": ["The change that spin–orbit coupling makes to the gap is from HSE06 made self-consistent with it.", "In our tests on 16 gaps under 4 eV, HSE06 with the coupling was 0.2 eV narrower than measured on average, and it can be 1 eV narrower in an ionic crystal.", "Coordinates of k are in the reciprocal axes of the conventional cell."], "structure": {"cell": {"a": 8.067, "b": 11.244, "c": 5.777, "beta": 133.87}, "sites": [["Zn", "2a", 0, 0, 0], ["Ga", "2a", 0, 0.5021, 0], ["Ga", "2b", 0, 0.266, 0.5], ["Te", "4c", 0.2274, 0.6418, 0.4989], ["Se", "4c", 0.2484, 0.375, 0.0052]], "relaxed_in": "r²SCAN+rVV10", "starting_structure": "a calculated one, made by putting other elements into a structure from the Materials Project or the Crystallography Open Database and relaxing it with the learned potential PET-OMat"}, "values": {"band_gap_eV": 1.72, "gap_type": "indirect", "valence_top_at": "Γ", "conduction_bottom_at": "zone-boundary point k = (1, 0, −0.5)", "least_direct_gap_eV": 1.87, "least_direct_gap_at": "Γ", "band_gap_with_spin_orbit_eV": 1.56, "least_direct_gap_with_spin_orbit_eV": 1.71}, "ground_state": {"method": "r²SCAN+rVV10", "program": "dft", "energy_above_hull_meV_per_atom": 20, "band_gap_eV": 1.27, "band_gap_with_spin_orbit_eV": 1.14, "magnetic_order": "none"}, "run_times": {"this_property": ["HSE06 single point with band energies (7 atoms, 75 k-points, bands at 3 k-points): 34 s on 16 vCPUs (AMD EPYC).", "HSE06 single point (7 atoms, 16 k-points): 10 s on 16 vCPUs (AMD EPYC).", "HSE06+SOC single point (7 atoms, 16 k-points): 40 s on 16 vCPUs (AMD EPYC).", "Together these used 22 vCPU-minutes."]}}